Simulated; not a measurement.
{"formula": "Cd3TeSe2", "space_group": "Fdd2", "property": "electric field gradients and quadrupole couplings", "method": {"name": "r²SCAN+rVV10", "program": "dft", "known_error": "In our tests on 74 crystals, 83 quadrupole couplings of various elements lay typically 10% from the measured ones, and within 25% four times in five, though small ones can be far off."}, "notes": ["The gradients are for atoms at rest. Vzz is the tensor's principal value of largest size. A site's number counts its element's sites in the structure's order.", "Spin–orbit coupling is left out, which can move the gradients at and beside Te. In our tests it moved some heavy elements' by next to nothing, and Bi's in Bi₂Se₃ by over half.", "The remaining notes are on the crystal's structure and ground state.", "Without spin–orbit coupling, a narrow gap in r²SCAN+rVV10 of a compound of Sb, Te, Hg or Tl can be too wide as well as too narrow.", "With spin–orbit coupling a gap in r²SCAN+rVV10 is usually too narrow, so it needn't be nearer the real one than the gap without."], "caution": "Some of these results are doubtful; see the notes after them.", "values": {"sites": {"Cd1": {"Vzz_1e21_V_per_m2": 1.47, "asymmetry": 0.44, "Vzz_axis": "at 85° to its shortest bond (to Se)"}, "Cd2": {"Vzz_1e21_V_per_m2": -1.48, "asymmetry": 0.43, "Vzz_axis": "at 31° to its shortest bond (to Se)"}, "Cd3": {"Vzz_1e21_V_per_m2": -1.13, "asymmetry": 0.63, "Vzz_axis": "at 29° to its shortest bond (to Se)"}, "Te": {"Vzz_1e21_V_per_m2": -2.42, "asymmetry": 0.28}, "Se1": {"Vzz_1e21_V_per_m2": -1.86, "asymmetry": 0.8}, "Se2": {"Vzz_1e21_V_per_m2": 1.8, "asymmetry": 0.2}, "Se3": {"Vzz_1e21_V_per_m2": 2.72, "asymmetry": 0.59}}}, "structure": {"cell": {"a": 8.821, "b": 26.462, "c": 12.468}, "sites": [["Cd", "16b", 0.0005, 0.2442, 0], ["Cd", "16b", 0.0106, 0.0804, 0.5064], ["Cd", "16b", 0.0111, 0.418, 0.5096], ["Te", "16b", 0.0012, 0.3309, 0.1297], ["Se", "8a", 0, 0, 0.1314], ["Se", "8a", 0, 0, 0.6313], ["Se", "16b", 0.0002, 0.1649, 0.13]], "relaxed_in": "r²SCAN+rVV10", "starting_structure": "a calculated one from the Alexandria database"}, "ground_state": {"method": "r²SCAN+rVV10", "program": "dft", "energy_above_hull_meV_per_atom": 8, "magnetic_order": "none"}, "notes_on_the_results": {"notes": ["Where the asymmetry is near 1, Vzz's sign and axis say little.", "The remaining notes are on the crystal's structure and ground state.", "The ground state's band edges weren't searched for again with spin–orbit coupling, so its gap with that may be too wide."]}, "run_times": {"this_property": ["r²SCAN+rVV10 single point with electric field gradients (24 atoms, 48 k-points): 44 s on 16 vCPUs (AMD EPYC)."]}}